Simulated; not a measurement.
{"formula": "LiAgPuCl6", "space_group": "P-31c", "property": "orbital make-up of the electronic states", "method": {"name": "r²SCAN+U (U = 1 eV on Pu), with Löwdin's projections of the states", "program": "dft", "known_error": "We haven't tested it with a U on an f shell, and without a U another choice of orbitals often changes a share by 10 to 60% of itself, and typically moves a centre by 0.1 eV, or by 0.3 for an early metal's d and 0.7 for a metal's p."}, "notes": ["The DFT code projects the states on free atoms' orbitals, made orthogonal by Löwdin's method, and our own script averages over energy, so counts and shares are approximate.", "A shell's centre is the mean energy of the middle 80% of its filled states, over all its element's atoms, and its marks are the means around their 10% and 90% points. Its count includes its share of the bonds, so a formally empty shell has one too.", "Energies are from the valence-band top, and states are counted down to −12 eV, or −17 for Pu 6d and Cl 3p. A shell may have gaps between its marks, so its centre is a mean and needn't be a level. Weight in a distant band can pull a mark far out, and the centre too.", "The U lowers the filled states of the shell that it acts on and raises the empty ones, so these figures depend on its size.", "In reality the 5f states of Pu are much changed by spin–orbit coupling and by correlation, which are left out, so their figures are only a rough guide.", "The shares of the highest filled and the lowest empty state are means over any states that are degenerate with them. Those within 0.3 eV can differ, since a flatter band nearby can outweigh that state.", "The rest of the states lies in shells that aren't named, such as most elements' outer s, or in no orbital, as between the atoms. Most metals' empty p shells aren't projected on, so their neighbours' counts and shares take in part of that weight.", "The d shell of Pu is wide enough to take in part of the neighbours' states, so its weight in the filled states can be too high.", "The remaining notes are on the crystal's structure and ground state.", "r²SCAN+U can choose the wrong magnetic order, or give one to a crystal that really has none."], "caution": "The crystal's structure or ground state is in some doubt; see the notes after the results.", "values": {"filled_shells": {"Ag 4d": {"electrons_per_atom": 9.9, "centre_eV": -1.41, "lower_mark_eV": -3.1, "upper_mark_eV": -0.2}, "Pu 6d": {"electrons_per_atom": 2.2, "centre_eV": null, "lower_mark_eV": null, "upper_mark_eV": -1.6}, "Pu 5f": {"electrons_per_atom": 4.8, "centre_eV": -2.06, "lower_mark_eV": -2.9, "upper_mark_eV": -0.8}, "Cl 3p": {"electrons_per_atom": 5.4, "centre_eV": -2.21, "lower_mark_eV": -3.5, "upper_mark_eV": -0.9}}, "shares_within_0.3_eV_of_the_valence_band_top_percent": {"Ag 4d": 50, "Cl 3p": 41, "Pu 5f": 6, "Pu 6d": 1, "the rest": 2}, "shares_within_0.3_eV_of_the_conduction_band_bottom_percent": {"Pu 5f": 85, "Cl 3p": 13, "Ag 4d": 1, "the rest": 2}, "shares_of_the_highest_filled_state_percent": {"Ag 4d": 47, "Cl 3p": 44, "Pu 5f": 7, "the rest": 2}, "shares_of_the_lowest_empty_state_percent": {"Pu 5f": 93, "Cl 3p": 5, "the rest": 2}, "other_spins_edge_below_the_valence_band_top_eV": 0.0, "other_spins_edge_above_the_conduction_band_bottom_eV": 1.14, "top_and_bottom_have_opposite_spins": true}, "structure": {"cell": {"a": 6.579, "c": 11.992}, "sites": [["Li", "2c", "1/3", "2/3", 0.25], ["Ag", "2b", 0, 0, 0], ["Pu", "2d", "2/3", "1/3", 0.25], ["Cl", "12i", 0.0044, 0.3476, 0.1292]], "relaxed_in": "r²SCAN+U (U = 1 eV on Pu)", "starting_structure": "a calculated one from the Alexandria database"}, "ground_state": {"method": "r²SCAN+U", "program": "dft", "energy_above_hull_meV_per_atom": 0, "magnetic_order": "ferromagnetic", "kind_of_order_is_decided_in_this_method": false}, "notes_on_the_results": {"notes": ["Part of Pu 6d lies far down, among the s bands, which pull its lower mark down to −14.5 eV, and can pull its centre too, which comes out at −5.54 eV, so neither is given as a value.", "The remaining notes are on the crystal's structure and ground state.", "The ground state's moments on plutonium are the spins alone, without the orbital moments that spin–orbit coupling brings. The real moments on plutonium, and their order, may be quite different, or they may vanish.", "The magnetic order is undecided, since the lowest states are too close to rank with confidence.", "An order of the f orbitals strains the crystal by up to 0.7% and shifts atoms by up to 0.06 Å, which is averaged out in the structure that is given.", "The electrons with a U may settle in several states, and this is the lowest that a search found in this cell."]}, "run_times": {"this_property": ["r²SCAN+U single point with density of states (18 atoms, 75 k-points, 500-point k-mesh for the density of states, spin-polarised): 9.0 min on 16 vCPUs (Intel Xeon)."]}}